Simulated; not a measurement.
{"formula": "Ge2O3F2", "space_group": "P-1", "property": "surface energy and band edges", "of": {"face": "(1 0 0)", "termination": "F (out of GeF), with Ge at 1.33 Å, F at 1.82 Å, O at 2.48 Å, O at 2.62 Å, O at 3.32 Å, Ge (out of GeF) at 3.48 Å and GeF at 4.25 Å beneath it as cut"}, "method": {"name": "r²SCAN on a slab", "program": "dft"}, "notes": ["The cut isn't flat, but goes round some atoms.", "The cut breaks 12.5 Ge–O (1.88 to 1.92 Å) and 6.2 Ge–F (1.95 Å) bonds per nm², for the two new faces together.", "The slab is bare and stoichiometric. A learned potential (PET-OMat) chose its cut and starting positions, from which r²SCAN relaxed it, with its middle held.", "The remaining notes are on the crystal's structure and ground state.", "The gap in r²SCAN is typically 20 to 30% too narrow, by our tests."], "caution": "Some of these results are doubtful; see the notes after them.", "values": {"surface_energy_J_per_m2": null, "ionisation_energy_eV": null, "electron_affinity_eV": null}, "structure": {"cell": {"a": 4.57, "b": 5.103, "c": 6.405, "alpha": 101.47, "beta": 109.45, "gamma": 93.33}, "sites": [["Ge", "2i", 0.088, 0.2324, 0.19], ["Ge", "2i", 0.4093, 0.2987, 0.7919], ["O", "2i", 0.1234, 0.1164, 0.8959], ["O", "2i", 0.2873, 0.6262, 0.9039], ["O", "2i", 0.3206, 0.5421, 0.303], ["F", "2i", 0.0981, 0.2371, 0.4977], ["F", "2i", 0.4757, 0.0324, 0.294]], "relaxed_in": "r²SCAN", "starting_structure": "a calculated one from the Open Quantum Materials Database", "slab": {"atoms": 70, "thickness_A": 21.4, "surface_cell": {"a": 5.1, "b": 6.4, "gamma": 101.5}}}, "ground_state": {"method": "r²SCAN", "program": "dft", "energy_above_hull_meV_per_atom": 89, "magnetic_order": "none"}, "notes_on_the_results": {"notes": ["More than 3.5 Å below the face, neighbouring atoms move 0.5 Å against each other as the slab relaxes, so it may no longer be a piece of this crystal. So its figures are unreliable, and none is given as a value."], "on_the_method": {"known_error": "None applies, since it gives no value."}}, "run_times": {"this_property": ["The learned potential PET-OMat, first guess at the structure, which DFT may not use (14 atoms): 11 s on 4 vCPUs (AMD EPYC).", "The learned potential PET-OMat, screening and relaxations of candidate slabs, 3 runs (at most 128 atoms): from 2.6 min (1 face) to 9.1 min (18 faces) on 16 vCPUs (Intel Xeon), summing to 14 min.", "r²SCAN relaxation in a fixed cell, 8 runs (cell with vacuum): from 19 s (56 atoms, 9 k-points, 7 steps) to 59 s (70 atoms, 12 k-points, 10 steps) on 16 vCPUs, summing to 5.8 min.", "r²SCAN single point, 10 runs (cell with vacuum): from 9 s (42 atoms, 15 k-points) to 51 s (84 atoms, 12 k-points) on 16 vCPUs, summing to 4.5 min.", "r²SCAN single point, 4 runs: from 13 s (14 atoms, 90 k-points) to 36 s (42 atoms, 6 k-points, cell with vacuum) on 4 vCPUs (Intel Xeon), summing to 77 s.", "r²SCAN single point with band energies, 4 runs (cell with vacuum): from 70 s (70 atoms, 15 k-points, bands at 29 k-points) to 94 s (84 atoms, 12 k-points, bands at 20 k-points) on 16 vCPUs (Intel Xeon), summing to 5.3 min.", "r²SCAN single point with band energies, 2 runs (14 atoms, bands at 1 k-point): 8 s (48 k-points) and 9 s (75 k-points) on 4 vCPUs (Intel Xeon).", "HSE06 single point with band energies (14 atoms, 75 k-points, bands at 1 k-point): 31 s on 16 vCPUs (Intel Xeon).", "HSE06 single point, 3 runs (cell with vacuum): from 35 s (42 atoms, 6 k-points) to 82 s (56 atoms, 4 k-points) on 16 vCPUs (Intel Xeon), summing to 3.2 min.", "Together these used 9.1 vCPU-hours.", "These runs were for 4 cuts of its faces together."]}}